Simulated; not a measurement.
{"title": "A matched pair for the selective deposition of HfO₂: Hf(NMe₂)₄, with no inhibitor, on W(110) and on GaN", "precursor": "Hf(NMe₂)₄ [tetrakis(dimethylamido)hafnium]", "series": ["Selective deposition: Hf(NMe₂)₄ [tetrakis(dimethylamido)hafnium], with no inhibitor, on two surfaces. The first is bare W(110), and the second is each member in turn"], "method": "Plane-wave PAW DFT, on periodic slabs. Learned potentials quenched any glass and proposed the poses and paths, and r²SCAN+rVV10 refined the lowest, so it gives the structures, bond lengths and charges. The other functionals' energies are single points on those structures, with hybrids only where the slab has a gap. A lower pose or path may exist, and only a few sorts of first reaction were searched.", "known_errors": "Such calculations failed our test of whether they predict a measured selectivity. A kinetic rule, which we fixed beforehand, turned their energies into a call of growth on one surface, on the other, or with no selectivity. It was right for 22 of 50 published cases (44%), where always saying “no selectivity” is right for 25. Of the 25 selective cases it got 6 and had 3 backwards, and it called 9 of the other 25 selective. Where all the functionals agreed it was right for 19 of 38. On 24 further cases it got 11, as does that same guess. This tests the slabs, the energies and that rule together, and says nothing of any one energy's accuracy. The simpler comparisons of rates that are given here weren't tested themselves, and neither they nor the methods' agreement should be read as a forecast of whether or where a film grows. Each surface is one small, ideal patch, which is taken to stay as it is. A rate is that of the most reactive site that was found, however scarce, so a face with few such sites can seem as reactive as one with many. Steps, grain boundaries, dirt, later reactions, the precursor's decomposition in the gas and the growth of nuclei are left out, so a ratio of first steps' rates isn't a film's selectivity. This method's transition states missed our check against measurements: r²SCAN+rVV10 put 18 of 19, mostly of small molecules on silicon and metals, lower against the gas than experiments do, and was off by 0.38 eV on average (76% of their mean size, or 3.7 decades in a rate at 250 °C), and rev-vdW-DF2 by 0.30 eV (59%). A second check judged r²SCAN+rVV10's mean errors by pass marks that we fixed beforehand. Its measurements are mostly of small molecules, and its desorptions mostly of weakly bound ones, near 200 K. The 55 free-energy barriers to desorption from metals were 22% off, mostly too high, which passes, but is no better than guessing one value for all (rev-vdW-DF2 was 30% off, mostly too low, and misses). Without Au and Ag r²SCAN+rVV10's error is 32%, which would miss. The 31 on bare oxides and graphite were 18% off, which passes (rev-vdW-DF2 was 29% off, and misses). The 20 prefactors of desorption were 1.5 decades off, mostly too high, which only just passes, but is no better than guessing one value for all. The 16 free-energy barriers to a first reaction on metals were 26% off, mostly too low, which misses (rev-vdW-DF2 was 26% off, mostly too low, and misses). The 14 free-energy barriers to a layer's decomposition on metals were 51% off, mostly too high, which misses, and is no better than guessing one value for all (rev-vdW-DF2 was 50% off, and misses). The worst was four times too high, in a perfect layer that left its fragments no free site, and 3 more layers gave no value. The 10 chances that a precursor reacts at a collision were 4.2 decades off, too high in 8, which misses, and is no better than guessing one value for all (rev-vdW-DF2 was 4.0 decades off, too high in 8, and misses). About half of those references are our estimates from the dose that saturates a face, whereas the calculation is for its best site. The 12 chances that H₂ or CH₄ reacts at a collision with a metal were 1.6 decades off, too high in 12, which passes (rev-vdW-DF2 was 1.0 decades off, too high in 10, and passes). The 43 full layers' densities were 27% off, which misses. On metals the outcome was right for 42 of 43 molecules that react on heating, and 18 of 27 that leave whole, which misses. Another 5 of its slowest cases hadn't ended. No rate was checked for a precursor of Mo, Ru or Hf, on a native oxide, or for any precursor on a layer. The GaN slab isn't in its lowest form. The values here count from the slab as it was prepared, unless they say otherwise.", "definitions": "Energies are electronic ones, in eV, with no zero-point term. A binding energy, a top and a reaction energy count from the surface and the molecule apart, and are negative where they lie lower. A reaction's top is its highest saddle, or what stands in for one, and its products may lie higher still. Its barrier is that top above the whole molecule's bound state, as it's given. No barrier was searched between that state and the gas or a path's start, so the desorption barrier is taken as the binding's size. A reaction's values are those of the site where its path was followed, and its product may lie lower at another. A table of the fastest reaction's rates takes each method's own fastest at each temperature. A star marks what is bound to the surface, and ·H a molecule or ligand that has taken up a hydrogen.", "rates": {"about": "Rates are by transition-state theory, from each named method's energies on r²SCAN+rVV10's structures, with a value for each temperature. The spread is the range of the methods' logarithms. rev-vdW-DF2 and optB88-vdW are close kin, so their agreement shows little. Gases are ideal, with their translation, rigid rotation, symmetry number and spin. Calculated vibrations are r²SCAN+rVV10's harmonic ones, of the whole molecule and of the surface's light atoms that it engages. A small imaginary one counts as real, and any under 50 cm⁻¹ is raised to that. Estimated vibrations come from a rule of ours, which turns a gas's rigid motions into soft vibrations and is fitted to calculated ones, so their prefactors are only typical ones. On 919 calculated states, most of them outside that fit, it misses the free energy's thermal part by 12% on average (about 13-fold in a rate at 280 °C), and by far more with bulky ligands, so it's shifted to match a like calculated state where there is one. Every site is taken to cover 0.2 nm², to match the calculated one, to ignore its neighbours and to trap each molecule that strikes it while it's empty. Desorption follows from that by detailed balance. “At once” marks a constant over kT/h, about 10¹³ s⁻¹, where this theory fails and no spread is given. A reaction's rate is how fast an unreacted site is converted for good, if that were its only reaction. A product can fall back until its by-product leaves, or until a further step uses it up, which is assumed to take a second. Only the time that a site spends unreacted is counted, so a rate can exceed that step's. An H atom that splits off an arriving molecule on a metal is assumed not to return. The rate includes the wait for a molecule, so it can't exceed the collisions, and methods that all reach that limit may still differ on the barrier. Tunnelling, other conformers and a weakly bound molecule's free gliding are left out, so the spread isn't the whole error. These are single steps on an ideal face, and not rates of growth.", "celsius": [150, 250, 350], "pressures_Pa": {"precursor": 10}}, "surfaces": {"W(110)": {"is": "bare W(110)", "work_function_eV": {"r²SCAN+rVV10": 4.99}}, "GaN": {"is": "GaN(0001), with OH on three in four of the top Ga atoms and H₂O on the rest", "note": "The slab is undoped, so the field of the crystal's spontaneous polarisation isn't screened by carriers.", "slab's_band_edges_from_the_vacuum_eV": {"r²SCAN+rVV10": {"highest_filled": -6.6, "lowest_empty": -3.56}, "HSE06-D3(BJ)": {"highest_filled": -7.2, "lowest_empty": -3.44}}}}, "precursor_on_the_clean_surfaces": {"W(110)": {"cell": "1.13 nm², 64 atoms before the gas, 3×3 k-points and 510 eV", "whole_molecule": {"held_by": "3 bonds between its Hf and the face's W and 3 bonds between its N and the face's W", "shortest_distances_Å": {"its Hf to the face's W": 2.97, "its N to the face's W": 2.3}, "its_most_stretched_bond": "Hf–N, by 7%", "bader_charge_of_the_bound_molecule_e": -0.37, "binding_energy_eV": {"r²SCAN+rVV10": -4.02, "rev-vdW-DF2": -3.41, "optB88-vdW": -3.36, "spread": "0.66 eV (16%)"}, "vibrations": "calculated", "desorption": {"log10_prefactor_per_second_at_250_C": 23.8, "log10_rate_constant_per_second": {"r²SCAN+rVV10": [-23.7, -14.6, -8.5], "rev-vdW-DF2": [-16.6, -8.8, -3.6], "optB88-vdW": [-15.9, -8.3, -3.2], "spread": [7.8, 6.3, 5.3]}}}, "fastest_reaction_by_r²SCAN+rVV10_at_250_C": {"equation": "Hf(NMe₂)₄ → C₈H₂₃HfN₄* + H*, by C–H scission", "sort": "scission of one of its C–H bonds", "lengths_at_its_top_Å": {"C–H, parting": 1.48}, "bader_charge_of_the_gas's_atoms_at_its_end_e": -1.24, "barrier_eV": {"r²SCAN+rVV10": 0.4, "rev-vdW-DF2": 0.37, "optB88-vdW": 0.44, "spread": "0.07 eV (18%)"}, "top_eV": {"r²SCAN+rVV10": -3.62, "rev-vdW-DF2": -3.04, "optB88-vdW": -2.92, "spread": "0.70 eV (19%)"}, "reaction_energy_eV": {"r²SCAN+rVV10": -4.89, "rev-vdW-DF2": -4.13, "optB88-vdW": -3.96, "spread": "0.93 eV (19%)"}, "vibrations": "calculated", "log10_prefactor_per_second_at_250_C": 13.2}, "log10_rate_of_the_fastest_reaction_per_site_per_second": {"r²SCAN+rVV10": [4.1, 4.1, 4.0], "rev-vdW-DF2": [4.1, 4.1, 4.0], "optB88-vdW": [4.1, 4.1, 4.0], "spread": [0.0, 0.0, 0.0]}, "other_reactions": [{"equation": "Hf(NMe₂)₄ → Hf(NMe₂)₃* + NMe₂*", "doubts": ["Some of these results are doubtful; see the notes after them."], "r²SCAN+rVV10": {"top_eV": -3.58, "reaction_energy_eV": -4.24}, "notes_on_the_results": {"doubts": ["At 250 °C its product mostly falls back.", "One of its bonds parts where no saddle was located, so its saddle is that of another stage."]}}]}, "GaN": {"cell": "1.05 nm², 132 atoms before the gas, 2×2 k-points and 540 eV", "doubts": ["Some of these results are doubtful; see the notes after them."], "whole_molecule": {"held_by": "1 bond between its Hf and the face's O and 3 hydrogen bonds between its N and the face's H", "shortest_distances_Å": {"its Hf to the face's O": 2.45, "its N to the face's H": 1.65}, "its_most_stretched_bond": "Hf–N, by 4%", "bader_charge_of_the_bound_molecule_e": 0.14, "binding_energy_eV": {"r²SCAN+rVV10": -1.1, "rev-vdW-DF2": -0.78, "optB88-vdW": -1.16, "HSE06-D3(BJ)": -1.0, "spread": "0.38 eV (35%)"}, "vibrations": "calculated", "desorption": {"log10_prefactor_per_second_at_250_C": 22.8, "log10_rate_constant_per_second": {"r²SCAN+rVV10": [10.6, 13.0, "at once"], "rev-vdW-DF2": ["at once", "at once", "at once"], "optB88-vdW": [10.0, 12.4, "at once"], "HSE06-D3(BJ)": [11.8, "at once", "at once"]}}}, "fastest_reaction_by_r²SCAN+rVV10_at_250_C": {"equation": "O–H* + Hf(NMe₂)₄ → O–Hf(NMe₂)₃* + HNMe₂, with further changes of bonds", "doubts": ["Some of these results are doubtful; see the notes after them."], "sort": "exchange of its NMe₂ with the face's O–H", "lengths_at_its_top_Å": {"O–H, parting": 1.17, "H–N, forming": 1.39, "Hf–O, forming": 2.32}, "barrier_eV": {"r²SCAN+rVV10": 0.29, "rev-vdW-DF2": 0.29, "optB88-vdW": 0.31, "HSE06-D3(BJ)": 0.31, "spread": "0.02 eV (7%)"}, "top_eV": {"r²SCAN+rVV10": -0.8, "rev-vdW-DF2": -0.49, "optB88-vdW": -0.84, "HSE06-D3(BJ)": -0.69, "spread": "0.35 eV (44%)"}, "reaction_energy_with_the_by_product_in_the_gas_eV": {"r²SCAN+rVV10": -4.04, "rev-vdW-DF2": -3.57, "optB88-vdW": -3.93, "HSE06-D3(BJ)": -4.02, "spread": "0.47 eV (12%)"}, "the_same_with_the_product_settled_to_a_lower_form_which_the_rates_do_not_use_eV": {"r²SCAN+rVV10": -4.3, "rev-vdW-DF2": -3.81, "optB88-vdW": -4.18, "HSE06-D3(BJ)": -4.27, "spread": "0.49 eV (11%)"}, "desorption_barrier_of_the_by_product_eV": "The products lie under 0.1 eV higher apart than where the path ended, which may be a strained state.", "vibrations": "calculated", "log10_prefactor_per_second_at_250_C": 12.7, "notes_on_the_results": {"doubts": ["Another proposed path, which might be lower, came to nothing in DFT.", "Bonds other than its own changed too, and the energies include that."]}}, "log10_rate_of_the_fastest_reaction_per_site_per_second": {"r²SCAN+rVV10": [3.3, 1.5, 0.3], "rev-vdW-DF2": [-0.4, -1.5, -2.3], "optB88-vdW": [3.6, 1.9, 0.6], "HSE06-D3(BJ)": [2.0, 0.4, -0.6], "spread": [4.0, 3.4, 2.9]}, "notes_on_the_results": {"doubts": ["The search for poses also met a reacted state (Hf(NMe₂)₄ → HfC₈H₂₄N₄(H₂)*, with what it took from the face in brackets) at about -3.1 eV in r²SCAN+rVV10, below the bound molecule and every product on the surface that is given. No path to it is given, so the molecule may be held more firmly than these values and rates suggest."]}}}, "comparison": {"about": "These are calculated steps on ideal slabs, and no forecast of whether or where a film grows, even where the methods agree. A rule that we built on such steps called 22 of 50 published cases of selective deposition rightly (44%), where always saying “no selectivity” gets 25. What follows comes from the same states as the rates above. The precursor's uptake is how often an empty site gains it for at least a second. Where the bound molecule stays that long, every collision is assumed to count, less any that a calculated saddle before that state turns back. Otherwise it's the collisions times the chance of its likeliest reaction that leaves its central atom there. It has a range where a product can fall back or carry that atom off, or where the whole molecule, if it ignored its neighbours, would fill most sites but leaves within a second, as the further step that uses that state up takes a second or no time. Where r²SCAN+rVV10 has a by-product leave within that second, its calculated exit is the further step, and gives no range.", "log10_of_the_precursor's_uptake_on_W(110)_over_that_on_GaN": {"r²SCAN+rVV10": [0.9, 2.6, 3.8], "rev-vdW-DF2": [4.6, 5.6, 6.3], "optB88-vdW": [0.5, 2.2, 3.5], "spread": [4.1, 3.4, 2.8]}, "at_250_C": "By r²SCAN+rVV10, on W(110) the precursor binds by 4.0 eV and stays, and is assumed to be taken up at every collision, which is an upper limit, as any barrier on its way in is left out. On GaN the precursor is taken up by reacting (O–H* + Hf(NMe₂)₄ → O–Hf(NMe₂)₃* + HNMe₂, with further changes of bonds), at about 10^2 s⁻¹. On GaN that reaction may have an easier way than the one that is given, so the rate may be too low. On GaN a reaction whose path wasn't found could be faster. Its calculated uptake is at least tenfold faster on W(110) by all 3 methods. It's over 1 s⁻¹ on both by r²SCAN+rVV10 and optB88-vdW."}, "run_times": {"about": "Measured hours of all the calculations that this pair draws on, most of which other records share. A card is a GPU.", "programs": ["dft", "dft", "PET-MAD-S 1.6.0", "dft-python", "simple-dftd3 1.7"], "r²SCAN+rVV10": {"core_hours": 714.68}, "rev-vdW-DF2": {"core_hours": 28.1}, "optB88-vdW": {"core_hours": 21.24}, "HSE06-D3(BJ)": {"core_hours": 89.41, "card_hours": 0.01}, "ωB97M-V": {"core_hours": 71.01}, "searches, and other runs": {"core_hours": 106.77, "card_hours": 0.06}}}